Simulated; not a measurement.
{"property": "XPS core-level shifts at a defect", "host": "rock-salt MgO", "formula": "MgO", "space_group": "Fm-3m", "defect": "an interstitial O", "symbol": "O_i(-2)", "charge": -2, "series": ["Core-level shifts of the host's atoms around native defects in rock-salt MgO"], "method": "Every value is calculated by DFT, and not measured, in the plane-wave PAW program VASP 6.6.1. The cell has 160 sites, on a lattice from r²SCAN in our DFT code, with one mean-value k-point, a cutoff of 410 eV and the PAW files Mg_GW and O. The start is the lowest state of this charge in an earlier search of many sites, shapes and spins, in r²SCAN and HSE06. Its relaxation is in the meta-GGA r²SCAN, as a closed shell. That state's bonds, charges and core levels are used to choose at most three atoms, within 5.5 Å of the defect. On that structure, r²SCAN, the screened hybrid HSE06 and the GGA PBEsol give each one's binding energy as the difference of two total energies (ΔSCF), without and with a whole core hole. Its electron leaves the cell, the valence electrons relax, and the atoms and the other core electrons are held. The hole has no spin, and there is no spin–orbit coupling. Such an energy holds a constant of the PAW file, so only its shift is given, from a reference in the same supercell. Our own code aligns each cell with the perfect one by its far atoms' core levels, and takes out the potential of a charged defect's images, as Kumagai and Oba's point charges (Phys. Rev. B 89, 195205) in the crystal's calculated static permittivity. Bader charges are from critic2, with the smooth valence density summed in the whole density's basins, so they can differ from all-electron ones. The warm-ups start from neutral atoms' density, which in a charged cell draws a harmless warning from VASP's mixer (BRMIX).", "definitions": "A positive shift is to a higher binding energy. It's that between two peaks of one sample, with one Fermi level, in the limit of few defects. A defect that moves the Fermi level also moves all the peaks together, which isn't counted. A charged defect's own potential is counted, with no screening by free carriers or by a nearby defect of the other sign. The initial-state part is from the Kohn–Sham core level in the ground state, and the screening part is the rest, which is negative where the electrons screen the hole better than at the reference. The final state is the one that an SCF with a closed shell reached, and there are no satellites, widths or intensities. Few atoms lie beside a dilute defect, so a shift doesn't show that its peak could be seen. A small v is a vacancy.", "lab_check": "This method missed its lab check, whose mark was a mean miss of 25%. On 36 shifts of a host's atom with one or two known bonds changed, r²SCAN's mean miss was 0.63 eV, or 56% of the measured shifts' mean size (59% in HSE06 and 52% in PBEsol). Of the 34 that were measured at 0.3 eV or more, it gave 33 the right sign and 1 almost no shift, but it gave the smaller shift of Si–H in silicon the wrong sign. All are lines of O, C, Si, Ge or As, so no metal's line was checked, and none was measured at a lone defect in a bulk crystal. They are of the same bond at a surface, at an interface or in a film, where its strain, screening and charge differ. Our shift was too large in 13 of the 14 where our defect was charged (mostly O–H), and too small in 15 of the 22 where it was neutral. On 6 shifts between two forms of a guest, mostly in heavily doped or implanted samples, r²SCAN's mean miss was 2.55 eV (89%), with every sign right. Most of that miss is from two shifts in SiO₂ between forms of opposite charge, which it made about 2.5 times too large.", "known_error": "In our tests in r²SCAN, a cell about twice as large moved 35 shifts at 16 charged defects by a mean 0.02 eV (1.5% of their mean size) and at most 0.08, and 12 shifts at 6 neutral ones by a mean 0.04 eV (6%) and at most 0.15, at a deep defect in silicon. A cutoff of 600 eV with harder PAW files for the light elements moved 20 shifts by a mean 0.01 eV (0.7%). Like atoms' core levels in the perfect cells differ by up to 0.04 eV, and mostly by under 0.01, so a shift of under 0.1 eV means little. Searching 47 defects again, with three times the random moves, found a state that was over 0.1 eV lower at 5 of their 154 stable charges (3%), all in oxides.", "notes": ["In our test on one pair of gas molecules, the frozen core of this PAW file for Mg made the Mg 2p shift 13% larger than all-electron ΔSCF's in PySCF."], "lines": [{"line": "O 1s", "atom": "O1", "which": "part of the defect itself, on no site of O's own or sharing one", "neighbours_in_r²SCAN": "4 Mg at 1.83 Å and 4 O at 2.31 Å", "Bader_charge_in_r²SCAN_e": -1.54, "against": "the line of O in the perfect crystal", "shift_eV": {"r²SCAN": -4.42, "HSE06": -4.32, "PBEsol": -4.15}, "agreement_between_methods": "The three methods agree on the sign. They span 0.27 eV, or 6% of their mean size.", "parts_in_r²SCAN_eV": {"initial_state": -4.78, "screening": 0.36}, "alignment_and_images_included_in_r²SCAN_eV": -0.72, "reference_sites_in_r²SCAN": [{"neighbours": "6 Mg at 2.10 Å", "Bader_charge_e": -1.67}]}, {"line": "Mg 2p", "atom": "Mg3", "which": "the Mg whose bonds the defect changes most, or one of several such, which is on or near a site of its own, 1.8 Å from the nearest part of the defect", "neighbours_in_r²SCAN": "7 O at 1.83 to 2.43 Å", "Bader_charge_in_r²SCAN_e": 1.66, "against": "the line of Mg in the perfect crystal", "shift_eV": {"r²SCAN": -1.57, "HSE06": -1.53, "PBEsol": -1.5}, "agreement_between_methods": "The three methods agree on the sign. They span 0.07 eV, or 5% of their mean size.", "parts_in_r²SCAN_eV": {"initial_state": -1.56, "screening": -0.01}, "alignment_and_images_included_in_r²SCAN_eV": -0.71, "reference_sites_in_r²SCAN": [{"neighbours": "6 O at 2.10 Å", "Bader_charge_e": 1.67}]}], "structure_in_r²SCAN": {"shape": "One O lies between the sites, with 4 Mg at 1.83 Å and 4 O at 2.31 Å.", "largest_force_eV_per_Å": 0.02, "triplet_above_the_closed_shell_at_this_structure_and_k_point_eV": 4.29, "nearest_and_most_shifted_atoms": {"columns": "atom, x, y and z (Å from the defect's middle), Bader charge (e), and initial-state shift (eV; Mg 2p and O 1s) from its own site in the perfect crystal, or for one of the defect's own atoms from its reference", "rows": ["O1 0.000 0.000 0.000 -1.54 -4.78", "Mg2 -1.062 -1.053 1.057 +1.66 -1.56", "Mg3 -1.056 1.053 -1.064 +1.66 -1.56", "Mg4 1.057 1.053 1.063 +1.66 -1.56", "Mg5 1.065 -1.051 -1.057 +1.66 -1.56", "O6 -1.337 -1.330 -1.337 -1.63 -2.71", "O7 -1.335 1.331 1.338 -1.63 -2.71", "O8 1.340 -1.329 1.336 -1.63 -2.71", "O9 1.338 1.330 -1.338 -1.63 -2.71", "O10 -1.058 -3.173 1.054 -1.67 -0.71", "O11 1.061 -3.172 -1.055 -1.67 -0.72", "O12 -1.053 3.174 -1.060 -1.67 -0.72", "O13 1.056 3.174 1.059 -1.67 -0.72", "O14 -3.174 1.056 -1.063 -1.67 -0.72", "O15 -1.062 -1.055 3.175 -1.67 -0.72", "O16 1.065 -1.055 -3.175 -1.67 -0.72"]}, "primitive_cell_Å": ["2.1019 -2.1019 0.0000", "-2.1019 0.0000 -2.1019", "2.1019 2.1019 0.0000"], "supercell_matrix": [[1, 4, 5], [-1, -2, 3], [3, -2, -1]], "nearest_image_Å": 12.6}, "run_times": ["r²SCAN relaxation in VASP, with core levels and a triplet's single point (161 atoms): 445 s on 16 vCPUs (AMD EPYC).", "r²SCAN relaxation of the perfect cell in VASP, with core levels and Bader charges (160 atoms): 262 s on 16 vCPUs (AMD EPYC).", "r²SCAN single point in VASP, and its Bader charges in critic2, 2 runs (160 to 161 atoms): 161 to 300 s each on 16 vCPUs (AMD EPYC).", "r²SCAN single points without a core hole and with each, in VASP, from a semilocal warm-up, 3 runs (160 to 161 atoms): 244 to 737 s each on 16 vCPUs (AMD EPYC).", "HSE06 single point without a core hole, in VASP, from a semilocal warm-up, 2 runs (160 to 161 atoms): 462 to 552 s each on 16 vCPUs (AMD EPYC).", "HSE06 single point with a core hole, in VASP, from a semilocal warm-up, 4 runs (160 to 161 atoms): 546 to 1,064 s each on 16 vCPUs (AMD EPYC).", "PBEsol single points without a core hole and with each, in VASP, from a semilocal warm-up, 3 runs (160 to 161 atoms): 115 to 275 s each on 16 vCPUs (AMD EPYC).", "PBEsol single point without a core hole, in VASP, from a semilocal warm-up (160 atoms): 59 s on 16 vCPUs (AMD EPYC)."]}